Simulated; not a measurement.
{"formula": "Sr2ZnAsP", "space_group": "P2_1/m", "property": "spin–orbit splittings at the band edges", "method": {"name": "r²SCAN with spin–orbit coupling", "program": "dft", "known_error": "In our tests on 11 semiconductors with no atom heavier than tellurium, r²SCAN's split-off energies were typically 5% under the measured ones (in Carrier and Wei, arXiv:cond-mat/0403409), while its gaps are usually too narrow, and its spin splittings have had only one test against measurement (Sakano et al., arXiv:1205.3005)."}, "notes": ["The bands, and so the gap, were made self-consistent with spin–orbit coupling, with no atom moved.", "The crystal has an inversion, which with time reversal keeps every level twofold, so no band's spins are split.", "Coordinates of k are in the reciprocal axes of the conventional cell."], "caution": "The crystal's structure or ground state is in some doubt; see the notes after the results.", "structure": {"cell": {"a": 7.399, "b": 4.218, "c": 9.173, "beta": 106.89}, "sites": [["Sr", "2e", 0.1834, 0.25, 0.4021], ["Sr", "2e", 0.2244, 0.25, 0.9583], ["Zn", "2e", 0.4978, 0.25, 0.7331], ["As", "2e", 0.6963, 0.25, 0.3055], ["P", "2e", 0.8152, 0.25, 0.8225]], "relaxed_in": "r²SCAN+rVV10", "starting_structure": "a calculated one from the Alexandria database"}, "values": {"r²SCAN_gap_without_the_coupling_eV": 0.83, "r²SCAN_gap_with_the_coupling_eV": 0.82, "valence_top_at": "Γ", "conduction_bottom_at": "near k = (0.29, 0.5, −0.17)", "valence_spin_splitting_meV": 0, "valence_spin_splitting_coefficient_α_eV_Å": 0, "conduction_spin_splitting_meV": 0, "conduction_spin_splitting_coefficient_α_eV_Å": 0}, "ground_state": {"method": "r²SCAN+rVV10", "program": "dft", "energy_above_hull_meV_per_atom": 64, "magnetic_order": "none"}, "notes_on_the_results": {"notes": ["Without the coupling, neither edge is a threefold level that lies clear of the other bands, so no split-off energy is given.", "The remaining notes are on the crystal's structure and ground state.", "Another structure of this formula, one from OQMD in space group Cmc2_1, lies 64 meV per atom below the crystal.", "At its size, the gap in r²SCAN+rVV10 is typically 20 to 40% too narrow, by our tests, and can be under half the real one."]}, "run_times": {"this_property": ["r²SCAN single point, 2 runs (10 atoms): 6 s (36 k-points) and 12 s (144 k-points) on 4 vCPUs (AMD EPYC).", "r²SCAN single point with band energies (10 atoms, 96 k-points, bands at 161 k-points): 13 s on 16 vCPUs (Intel Xeon).", "r²SCAN single point with band energies, 2 runs (10 atoms, 96 k-points): 10 s (bands at 15 k-points) and 11 s (bands at 16 k-points) on 4 vCPUs (AMD EPYC).", "r²SCAN+SOC single point with band energies (10 atoms, 60 k-points, with a search for the band edges over many further k-points): 7 s on 16 vCPUs (AMD EPYC).", "Together these used 7.9 vCPU-minutes."]}}